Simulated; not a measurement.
{"formula": "RbPbP", "space_group": "P3m1", "property": "spin–orbit splittings at the band edges", "method": {"name": "r²SCAN with spin–orbit coupling", "program": "dft", "known_error": "In our tests on 11 semiconductors with no atom heavier than tellurium, r²SCAN's split-off energies were typically 5% under the measured ones (in Carrier and Wei, arXiv:cond-mat/0403409), while its gaps are usually too narrow, and its spin splittings have had only one test against measurement (Sakano et al., arXiv:1205.3005)."}, "notes": ["The bands, and so the gap, were made self-consistent with spin–orbit coupling, with no atom moved.", "Coordinates of k are in the reciprocal axes of the conventional cell.", "The remaining notes are on the crystal's structure and ground state.", "With spin–orbit coupling a gap in r²SCAN+rVV10 is usually too narrow, so it needn't be nearer the real one than the gap without."], "caution": "The crystal's structure or ground state is in some doubt; see the notes after the results.", "structure": {"cell": {"a": 4.173, "c": 6.526}, "sites": [["Rb", "1a", 0, 0, 0], ["Pb", "1b", "1/3", "2/3", 0.4598], ["P", "1c", "2/3", "1/3", 0.6599]], "relaxed_in": "r²SCAN+rVV10", "starting_structure": "a calculated one from the Alexandria database"}, "values": {"r²SCAN_gap_without_the_coupling_eV": 0.73, "r²SCAN_gap_with_the_coupling_eV": 0.6, "valence_top_at": "near k = (0.04, 0.03, 0.5)", "conduction_bottom_at": "near k = (0.01, 0.01, 0.5)", "valence_spin_splitting_meV": 53, "conduction_spin_splitting_meV": 160, "conduction_spin_splitting_coefficient_α_eV_Å": 2.0}, "ground_state": {"method": "r²SCAN+rVV10", "program": "dft", "energy_above_hull_meV_per_atom": 34, "magnetic_order": "none"}, "notes_on_the_results": {"notes": ["Without the coupling, neither edge is a threefold level that lies clear of the other bands, so no split-off energy is given.", "Spins at the valence edge: the band's two branches lie 53 meV apart. The edge lies 0.115 Å⁻¹ from A, where time reversal makes them meet, and 134 meV higher than the band there. That is more than the splitting, so the edge has been moved by something else, and no linear coefficient describes it. Close to A the band's branches part by 2αk, with α of 0.47 eV Å across [0 0 1] and next to nothing along it, which doesn't count as the edge's.", "Spins at the conduction edge: the band's two branches lie 161 meV apart. The edge lies 0.042 Å⁻¹ from A, where time reversal makes them meet, and 42 meV lower than the band there. Near A they part by 2αk, with a linear coefficient α of 2.05 eV Å across [0 0 1] and next to nothing along it. The spins circle round the point at right angles to k, in Rashba's pattern. Their component along any one axis makes up at most 50% of their squared length, with each direction of k weighted by its splitting squared. Rashba's pattern makes up 100% of the spins' squared length, with the same weights.", "The remaining notes are on the crystal's structure and ground state.", "Spin–orbit coupling narrows the gap in r²SCAN+rVV10 little, if at all. In our tests on such compounds of Pb, Bi or Po, that gap was typically 20 to 30% narrower than HSE06's, which may itself be too wide."]}, "run_times": {"this_property": ["r²SCAN single point, 2 runs (3 atoms): 9 s (450 k-points) and 11 s (144 k-points) on 4 vCPUs (Intel Xeon).", "r²SCAN single point with band energies, 3 runs (3 atoms, 288 k-points): from 9 s (bands at 21 k-points) to 17 s (bands at 174 k-points) on 4 vCPUs (Intel Xeon), summing to 36 s.", "r²SCAN+SOC single point with band energies (3 atoms, 196 k-points, with a search for the band edges over many further k-points): 23 s on 4 vCPUs (Intel Xeon).", "Together these used 5.3 vCPU-minutes."]}}